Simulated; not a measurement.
{"formula": "AgPtAuF6", "space_group": "P-31c", "property": "Mössbauer parameters", "of": {"nucleus": "197Au"}, "method": {"name": "r²SCAN", "program": "dft", "known_error": "Those of linear gold(I) were 11 to 38% too small, and those of square-planar gold(III) up to 1.9 mm/s off, most of all where the measured one is near zero."}, "notes": ["Spin–orbit coupling is left out, which can move the gradients at and beside Pt and Au. In our tests it moved some heavy elements' by next to nothing, and Bi's in Bi₂Se₃ by over half.", "The line was fitted to shifts from −1.47 to +2.45 mm/s, so one outside that range may be further off.", "The remaining notes are on the crystal's structure and ground state.", "r²SCAN puts Cu's and Ag's filled d levels too high, so such a compound's gap is typically 1 to 2 eV too narrow, and can close.", "With spin–orbit coupling a gap in r²SCAN is usually too narrow, so it needn't be nearer the real one than the gap without."], "structure": {"cell": {"a": 6.089, "c": 8.23}, "sites": [["Ag", "2c", "1/3", "2/3", 0.25], ["Pt", "2d", "2/3", "1/3", 0.25], ["Au", "2b", 0, 0, 0], ["F", "12i", 0.0604, 0.3932, 0.6245]], "relaxed_in": "r²SCAN", "starting_structure": "a calculated one from the Alexandria database"}, "values": {"sites": {"Au": {"isomer_shift_mm_per_s": null, "quadrupole_splitting_mm_per_s": 0.85, "Vzz_1e21_V_per_m2": 7.98, "asymmetry": 0, "Vzz_axis": "along c"}}}, "ground_state": {"method": "r²SCAN", "program": "dft", "energy_above_hull_meV_per_atom": 93, "magnetic_order": "none"}, "notes_on_the_results": {"notes": ["The parameters are for atoms at rest. Velocities are for the γ ray of 77.3 keV. The splitting has the sign of eQVzz, for the ground level's tabulated quadrupole moment Q of +547 mb (Stone, IAEA, INDC(NDS)-0833, 2021).", "At Au the isomer shift comes out as −10.40 mm/s.", "By Löwdin's projections in the DFT code, Au's d orbitals hold 9.85 electrons, and dxy + dx²−y² − (dxz + dyz)/2 − dz² is −0.02, with z along the axis of Vzz. These counts move charge from anions to cations, so they compare only between sites with like neighbours, and to about 0.03 electron. A positive imbalance makes Vzz more positive, but uneven p orbitals, which aren't counted, often outweigh it.", "The isomer shift is against a source in Pt, from the density at the nucleus by a straight line that is fitted to the measured shifts of 12 sites. It misses those by nearly a fifth of their range, so the shift isn't given as a value."]}, "run_times": {"this_property": ["r²SCAN single point with electric field gradients (18 atoms, 180 k-points): 36 s on 4 vCPUs (Intel Xeon).", "r²SCAN single point (18 atoms, 180 k-points): 20 s on 4 vCPUs (AMD EPYC).", "Together these used 3.7 vCPU-minutes."]}}